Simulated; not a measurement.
{"material": "amorphous SiO₂/largely crystalline HfO₂ with an oxide layer of 50% Ra and 50% Zr", "family": "dipole layers between amorphous silica and largely crystalline hafnia", "design": {"dopant": "Zr", "codopant": "Ra", "share": 50}, "added_cations_1e14_per_cm2": {"Ra": 3.63, "Zr": 3.63}, "method": "Learned potentials made this structure. NEP89 quenched the two films, and PET-MAD relaxed them, and then, with every mass set to 25 u, melted the middle of the stack at 5000 K, held it at 3200 K for 4.5 ps, cooled it to 1400 K in 9 ps and then to 100 K, and relaxed it. r²SCAN at 500 eV (PAW, Γ point, dipole correction) then relaxed it for up to 12 steps, towards 0.12 eV/Å. Atoms tagged 0 stayed where the potentials put them, and those tagged 2 moved as one body. The undoped stacks' and crystalline oxides' values were calculated beforehand in the DFT code, with the same PAW files. A threshold shift is the vacuum step of a blank, which is the same stack with a layer of HfO₂, less this stack's.", "check_against_measurements": "This method missed its check: for six elements, differences between mean shifts were 0.32 V off, where 0.25 was allowed and predicting no change gives 0.44. That supports a large change's direction, and not its size. The other quantities are unchecked. No measured shift was compared for Ra. No measured shift was compared for Zr.", "limits": "There is no silicon channel, gate metal or fixed charge, and the layer was put at the interface by hand. The potentials have no explicit long-range electrostatics. PET-MAD's energies favour large dipoles more than r²SCAN's do, so it probably exaggerates differences between layers. The slab's free faces can set its gap. The melt's height is fixed by an assumed volume for each oxide, which the added thickness mostly repeats.", "note": "This is one small glass. Its step scatters from glass to glass by 0.6 to 1.2 V, depending on the layer, so only the mean of many is a prediction. A state's shares are as the DFT code divides it among the atoms, and another division would give other shares.", "zero_of_the_shifts": "The blank only adds HfO₂ to HfO₂, which should shift nothing, yet its vacuum step lies 0.26 ± 0.05 V from that of the stack with no layer, for an unknown cause. So the zero of these shifts is unsure by about that much, and those from the blank were mostly more negative than the measured ones.", "threshold_shift_of_all_cells_V": {"mean": -0.737, "standard_error": 0.071, "cells": 128, "mean_from_the_stack_with_no_layer": -0.472}, "r2SCAN": {"vacuum_step_hafnia_less_silica_eV": -1.985, "slab_gap_eV": 3.406, "highest_filled_state_shares": {"O": 0.95, "Si": 0.04, "Hf": 0.0, "Zr": 0.0, "Ra": 0.01}, "lowest_empty_state_shares": {"O": 0.41, "Si": 0.0, "Hf": 0.57, "Zr": 0.0, "Ra": 0.02}, "threshold_shift_V": 0.362, "largest_force_left_eV_per_angstrom": 0.103, "dopants": {"Ra": {"effective_coordination_number": 5.34, "oxygen_bond_angstrom": 2.747, "share_of_its_oxygens_on_Si": 0.32, "share_of_its_oxygens_on_Hf": 0.68}, "Zr": {"effective_coordination_number": 5.41, "oxygen_bond_angstrom": 2.097, "share_of_its_oxygens_on_Si": 0.33, "share_of_its_oxygens_on_Hf": 0.56}}, "Si_O_Si_bridges": 43, "oxygens_on_one_Si": 10, "O_O_bonds": 0}, "structure_from_the_learned_potentials": {"cell_angstrom": [10.5, 10.5, 30.0], "elements": "O Si O Si O O O Si Si Si Si O O O O O O O Si O O O O O O O O Si Si O O O Si Si Si Si O O O O O Si O Si Si O O Si O O O Si Si Si O O Si O O O O O O O O O O Si Si O O Si O O O O Hf O Hf O Hf O O O O O O O Hf O O O O Hf O Hf Hf Hf Hf Hf O O O O O O O O Hf Hf O O O O O O O O Hf Hf O O Hf O Hf O O Hf O Hf O Hf O O Hf O Hf O Hf Hf O Hf O O Zr Ra O Ra Zr Zr Ra O Ra O Zr O O O O O O O O O", "tags": "11100011011101111000110011011101001011001111000111100000000100000100000112211211111112122112122122112222121111211122211212222222211211212212112211111111111111111111", "positions_angstrom": [[8.275, 3.806, 11.662], [3.522, 2.8, 14.656], [6.526, 2.816, 9.871], [8.991, 2.382, 6.557], [5.299, 9.043, 7.456], [9.316, 6.219, 5.471], [3.461, 9.793, 12.334], [7.534, 0.136, 11.776], [4.609, 7.704, 8.039], [1.814, 2.342, 12.022], [5.919, 4.166, 13.522], [1.8, 10.167, 10.304], [9.418, 9.768, 7.818], [8.294, 0.402, 13.195], [7.098, 5.437, 9.995], [5.672, 4.257, 11.934], [4.084, 5.324, 9.904], [3.86, 3.095, 8.344], [1.38, 1.75, 6.916], [6.755, 5.609, 5.463], [1.247, 0.853, 12.519], [4.696, 7.829, 9.633], [10.026, 8.776, 5.47], [5.055, 3.831, 6.204], [2.57, 2.925, 13.309], [8.209, 0.918, 10.495], [8.08, 2.36, 7.91], [3.932, 6.787, 10.623], [0.459, 4.719, 10.622], [0.498, 6.035, 11.672], [10.437, 7.407, 7.668], [7.144, 9.068, 11.544], [5.292, 5.45, 6.137], [2.692, 6.386, 6.488], [2.624, 0.862, 9.586], [8.342, 5.941, 9.096], [6.804, 2.875, 13.901], [9.728, 5.222, 9.705], [0.071, 2.704, 6.829], [8.96, 0.892, 5.852], [1.762, 4.35, 9.759], [1.947, 9.967, 11.908], [0.569, 3.39, 11.666], [0.91, 7.543, 11.118], [9.948, 10.167, 6.32], [8.339, 5.241, 7.656], [8.464, 3.611, 5.638], [7.412, 1.62, 9.224], [10.388, 8.254, 10.082], [4.578, 7.102, 12.053], [4.539, 4.132, 14.482], [4.161, 2.634, 6.822], [5.199, 0.071, 7.971], [8.218, 5.172, 6.037], [0.951, 0.298, 6.317], [2.693, 2.35, 6.15], [10.4, 7.28, 6.038], [2.547, 5.174, 7.581], [3.906, 0.121, 8.949], [2.367, 7.239, 10.511], [8.208, 7.57, 8.937], [5.4, 6.366, 7.504], [3.919, 6.022, 5.453], [6.625, 0.3, 8.678], [1.715, 1.569, 8.479], [2.804, 1.987, 10.782], [4.995, 1.237, 6.845], [9.597, 8.398, 8.668], [3.162, 4.442, 8.909], [3.12, 7.67, 7.382], [1.366, 6.71, 5.636], [6.926, 4.057, 10.871], [8.206, 1.037, 18.599], [1.755, 9.841, 24.542], [1.756, 6.344, 24.547], [3.071, 9.542, 16.138], [2.293, 4.474, 20.657], [1.754, 2.841, 24.543], [9.164, 0.832, 20.454], [8.165, 5.806, 20.053], [3.609, 0.919, 20.288], [0.181, 9.997, 20.897], [7.086, 4.02, 16.967], [9.754, 3.742, 18.341], [9.407, 8.075, 19.611], [4.16, 4.594, 22.533], [4.518, 1.55, 14.704], [9.41, 4.599, 22.532], [2.906, 8.092, 24.118], [5.09, 9.859, 20.781], [6.511, 7.193, 16.498], [9.414, 8.091, 22.533], [2.616, 9.168, 20.171], [2.903, 1.092, 24.115], [6.681, 1.094, 22.729], [0.821, 8.06, 20.274], [0.32, 9.842, 23.013], [5.571, 6.343, 23.017], [4.401, 7.95, 20.173], [7.71, 7.699, 20.652], [9.407, 1.098, 22.53], [1.435, 4.594, 22.728], [9.447, 9.846, 24.481], [9.445, 2.846, 24.483], [3.939, 8.061, 18.172], [9.448, 6.343, 24.489], [5.291, 1.454, 19.373], [1.332, 7.613, 18.396], [6.425, 0.951, 14.327], [9.479, 4.306, 20.301], [6.685, 4.595, 22.727], [0.584, 3.142, 20.907], [0.283, 9.752, 17.147], [6.441, 8.279, 19.269], [4.157, 1.093, 22.533], [7.008, 6.343, 24.546], [4.198, 9.844, 24.491], [1.983, 4.398, 18.696], [8.368, 2.526, 17.128], [8.152, 1.094, 24.115], [0.5, 6.091, 20.898], [4.198, 6.341, 24.486], [8.157, 8.092, 24.117], [1.44, 8.093, 22.727], [2.903, 4.591, 24.117], [7.004, 2.845, 24.544], [6.688, 8.092, 22.729], [5.567, 2.844, 23.017], [7.006, 9.842, 24.543], [2.11, 9.594, 17.831], [10.027, 2.772, 15.962], [5.568, 9.842, 23.018], [8.342, 2.749, 20.629], [7.819, 9.976, 20.723], [0.318, 2.844, 23.014], [3.182, 6.251, 20.081], [8.155, 4.594, 24.116], [1.432, 1.093, 22.726], [1.04, 3.702, 17.056], [0.32, 6.344, 23.017], [3.462, 2.906, 20.663], [6.474, 10.384, 19.068], [4.162, 8.099, 22.536], [4.194, 2.843, 24.485], [4.891, 8.654, 16.218], [10.361, 0.281, 14.869], [2.504, 2.933, 15.899], [5.925, 4.148, 19.563], [5.647, 5.519, 16.096], [5.31, 8.981, 12.425], [9.213, 7.299, 17.248], [1.182, 5.526, 16.486], [9.25, 4.339, 13.749], [3.946, 6.725, 15.921], [2.873, 6.236, 17.674], [5.77, 6.586, 20.985], [4.501, 5.022, 17.722], [5.932, 10.001, 17.232], [6.004, 0.612, 12.265], [6.689, 5.416, 14.22], [2.489, 0.863, 18.678], [5.68, 9.339, 14.357], [7.802, 1.188, 15.792], [1.037, 8.66, 12.324]]}, "structure_after_r2SCAN": {"cell_angstrom": [10.5, 10.5, 30.0], "elements": "O Si O Si O O O Si Si Si Si O O O O O O O Si O O O O O O O O Si Si O O O Si Si Si Si O O O O O Si O Si Si O O Si O O O Si Si Si O O Si O O O O O O O O O O Si Si O O Si O O O O Hf O Hf O Hf O O O O O O O Hf O O O O Hf O Hf Hf Hf Hf Hf O O O O O O O O Hf Hf O O O O O O O O Hf Hf O O Hf O Hf O O Hf O Hf O Hf O O Hf O Hf O Hf Hf O Hf O O Zr Ra O Ra Zr Zr Ra O Ra O Zr O O O O O O O O O", "tags": "11100011011101111000110011011101001011001111000111100000000100000100000112211211111112122112122122112222121111211122211212222222211211212212112211111111111111111111", "positions_angstrom": [[8.321, 3.858, 11.651], [3.554, 2.836, 14.656], [6.544, 2.816, 9.887], [8.991, 2.382, 6.557], [5.299, 9.043, 7.456], [9.316, 6.219, 5.471], [3.479, 9.802, 12.308], [7.541, 0.14, 11.772], [4.609, 7.704, 8.039], [1.855, 2.362, 12.018], [5.942, 4.204, 13.527], [1.796, 10.179, 10.295], [9.418, 9.768, 7.818], [8.289, 0.403, 13.188], [7.089, 5.434, 9.974], [5.699, 4.269, 11.935], [4.08, 5.326, 9.904], [3.86, 3.095, 8.344], [1.38, 1.75, 6.916], [6.755, 5.609, 5.463], [1.287, 0.875, 12.514], [4.702, 7.823, 9.63], [10.026, 8.776, 5.47], [5.055, 3.831, 6.204], [2.646, 2.943, 13.28], [8.228, 0.911, 10.485], [8.08, 2.36, 7.91], [3.94, 6.789, 10.63], [0.46, 4.72, 10.628], [0.501, 6.053, 11.667], [10.437, 7.407, 7.668], [7.166, 9.063, 11.554], [5.292, 5.45, 6.137], [2.692, 6.386, 6.488], [2.63, 0.87, 9.587], [8.342, 5.941, 9.096], [6.844, 2.924, 13.904], [9.741, 5.245, 9.696], [0.071, 2.704, 6.829], [8.96, 0.892, 5.852], [1.752, 4.351, 9.744], [1.962, 9.983, 11.896], [0.602, 3.408, 11.689], [0.924, 7.555, 11.111], [9.948, 10.167, 6.32], [8.339, 5.241, 7.656], [8.464, 3.611, 5.638], [7.419, 1.62, 9.232], [10.4, 8.268, 10.074], [4.584, 7.107, 12.056], [4.564, 4.164, 14.49], [4.161, 2.634, 6.822], [5.199, 0.071, 7.971], [8.218, 5.172, 6.037], [0.951, 0.298, 6.317], [2.693, 2.35, 6.15], [10.4, 7.28, 6.038], [2.547, 5.174, 7.581], [3.906, 0.121, 8.949], [2.379, 7.251, 10.503], [8.208, 7.57, 8.937], [5.4, 6.366, 7.504], [3.919, 6.022, 5.453], [6.625, 0.3, 8.678], [1.715, 1.569, 8.479], [2.829, 2.002, 10.765], [4.995, 1.237, 6.845], [9.597, 8.398, 8.668], [3.162, 4.442, 8.909], [3.12, 7.67, 7.382], [1.366, 6.71, 5.636], [6.957, 4.064, 10.879], [8.223, 1.116, 18.592], [1.766, 9.911, 24.536], [1.768, 6.414, 24.54], [3.098, 9.585, 16.12], [2.292, 4.557, 20.624], [1.765, 2.911, 24.536], [9.188, 0.914, 20.437], [8.182, 5.864, 20.087], [3.629, 1.003, 20.278], [0.195, 10.06, 20.899], [7.086, 4.086, 16.958], [9.784, 3.734, 18.346], [9.428, 8.134, 19.591], [4.172, 4.664, 22.527], [4.548, 1.584, 14.721], [9.421, 4.669, 22.526], [2.917, 8.162, 24.112], [5.103, 9.931, 20.785], [6.557, 7.262, 16.472], [9.425, 8.161, 22.527], [2.635, 9.224, 20.158], [2.914, 1.162, 24.109], [6.692, 1.164, 22.723], [0.826, 8.114, 20.242], [0.331, 9.912, 23.007], [5.582, 6.413, 23.011], [4.42, 8.02, 20.152], [7.736, 7.772, 20.621], [9.418, 1.168, 22.524], [1.446, 4.664, 22.722], [9.458, 9.916, 24.475], [9.456, 2.916, 24.476], [3.963, 8.112, 18.159], [9.459, 6.413, 24.482], [5.312, 1.537, 19.392], [1.353, 7.682, 18.371], [6.469, 1.012, 14.316], [9.474, 4.364, 20.275], [6.696, 4.665, 22.721], [0.583, 3.22, 20.914], [0.342, 9.861, 17.145], [6.464, 8.38, 19.271], [4.168, 1.163, 22.526], [7.019, 6.413, 24.54], [4.209, 9.914, 24.484], [1.966, 4.487, 18.673], [8.366, 2.615, 17.086], [8.163, 1.164, 24.108], [0.529, 6.155, 20.895], [4.209, 6.411, 24.48], [8.168, 8.162, 24.111], [1.451, 8.163, 22.72], [2.914, 4.661, 24.11], [7.015, 2.915, 24.538], [6.699, 8.162, 22.722], [5.578, 2.914, 23.01], [7.017, 9.912, 24.537], [2.154, 9.663, 17.815], [9.992, 2.955, 15.892], [5.579, 9.912, 23.011], [8.336, 2.821, 20.634], [7.845, 10.068, 20.726], [0.329, 2.914, 23.007], [3.21, 6.316, 20.086], [8.166, 4.664, 24.11], [1.443, 1.163, 22.72], [1.031, 3.775, 17.02], [0.331, 6.414, 23.011], [3.439, 2.968, 20.668], [6.502, 10.485, 19.06], [4.174, 8.169, 22.529], [4.205, 2.913, 24.479], [4.924, 8.711, 16.212], [10.374, 0.451, 14.832], [2.504, 2.988, 15.877], [5.893, 4.213, 19.63], [5.693, 5.581, 16.096], [5.33, 8.992, 12.433], [9.362, 7.547, 17.133], [1.168, 5.593, 16.442], [9.277, 4.625, 13.755], [3.974, 6.792, 15.898], [2.899, 6.289, 17.64], [5.787, 6.672, 20.988], [4.512, 5.11, 17.721], [5.894, 10.101, 17.25], [6.01, 0.621, 12.234], [6.683, 5.478, 14.198], [2.519, 0.935, 18.672], [5.718, 9.377, 14.355], [7.814, 1.209, 15.809], [1.051, 8.675, 12.316]]}, "run_times": ["melt and quench of 2 cells with the learned potential PET-MAD, 64 runs (164 atoms): 1,951 to 5,797 s each on 4 vCPUs (AMD EPYC, Intel Xeon).", "r²SCAN relaxation, 128 runs (164 atoms): 260 to 1,866 s each on 16 vCPUs (AMD EPYC, Intel Xeon).", "HSE06 single point, 4 runs (164 atoms): 632 to 1,075 s each on 16 vCPUs (AMD EPYC, Intel Xeon)."]}